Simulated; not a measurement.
{"film": "amorphous In–Ga–Zn oxide (In:Ga:Zn = 5:1:3)", "defect": "none", "method": "Plane-wave PAW DFT in VASP 6.6.1, with the potentials In_d, Ga_d_GW, Zn, O and H, at 450 eV, in a periodic amorphous cell of about 72 metal atoms, made self-consistent at the one k-point (¼, ¼, ¼). Each run begins with a rough one in PBEsol, which in a charged cell gives a BRMIX warning, as it starts from neutral atoms. Every run is a single point at a structure that r²SCAN relaxed in our DFT code, in a cell that a learned potential had quenched. The O K edge is the absorption of X-rays by one O's 1s electron, in the dipole approximation, as the mean of three polarisations. The cell is made self-consistent, without spin, with a whole 1s electron or half of one taken from that O and from the cell, in the meta-GGA r²SCAN or LAK. With that density held, the empty levels are found at four special k-points. A line's energy is its level, plus the cost in total energy of the whole hole in the same functional, plus one constant for each method, which puts crystalline ZnO's highest peak at 537.6 eV, the median of seven published spectra, which span 1.1 eV. Lines are Gaussians, 1 eV wide at half height, and there are no vibrations or excitations of a second electron. Everything is for 528 to 548 eV. The edge is where the cross-section first reaches 0.25 Mb, the mean energy is weighted by it, and a peak is a maximum that stands out by 3% of the highest. An initial-state shift is the depth of r²SCAN's 1s level with no hole, less the mean in the perfect cell. The O were drawn at random. In, Ga and Zn count as bonded to O within 2.65, 2.35 and 2.5 Å, and to H within 2.45, 2.2 and 2.25, and H to O within 1.3.", "film's_making": "The film is modelled by 6 cubic, periodic and stoichiometric cells of 168 atoms, with no surface and no hydrogen of their own. A learned potential cooled each from a melt, at 10 K/ps from 1,900 to 700 K, at no pressure. 2 more of this film's cells were dropped for beginning to crystallise. r²SCAN relaxed the cells to zero pressure, though a cube keeps a shear stress of about 1 GPa, and aged them: it put a vacancy (neutral, and +2) or a proton at each O, or a hydride beside each metal atom, relaxed, undid that and relaxed again, and kept any form that was over 0.04 eV lower with no O–O or metal–metal bond. A wider search can still find lower ones. A sputtered or ALD film isn't made so, and its structure may differ.", "known_errors": "At three sites in r²SCAN with a whole hole, a 3×3×3 mesh in place of the four k-points changed the cross-section by 1% on average, and moved the edge and peaks by at most 0.1 eV, though a faint peak can come or go. No larger cell was tried, and no second code has repeated a spectrum.", "lab_check": "Six measured peaks of crystalline β-Ga₂O₃, In₂O₃ and Mg(OH)₂ were compared with our nearest ones. On the scale that we had fixed beforehand, from the highest peaks of ZnO and MgO, r²SCAN's with a whole hole were 1.0 eV off on average, or 30% of the peaks' spacing, which misses our bar of 15%. That matched different peaks of MgO, so after seeing the spectra we set the scale here on ZnO alone. On it the miss is 0.5 eV (15%) with a whole hole in either functional, which is no fresh test. Half a hole does as well on the oxides, but gives no separate first peak in the hydroxide. The heights weren't checked, and we found no measured spectrum of a film like these or of a defect.", "series": "O K edges: perfect cells of amorphous In–Ga–Zn oxide (In:Ga:Zn = 5:1:3)", "cell": {"name": "cell 6", "atoms": "In40 Ga8 Zn24 O96", "side_Å": 12.89, "film's_density_g/cm³": 6.31}, "atoms": [{"O": "atom 77", "neighbours_(and_how_many_O_each_metal_has)": "Ga at 1.88 Å (4 O), Zn at 2.06 Å (4 O), Zn at 2.12 Å (5 O), In at 2.25 Å (6 O)", "initial-state_shift_in_r²SCAN_eV": 0.28, "cross-section_in_Mb_at_every_0.5_eV_from_528_eV": {"r²SCAN, whole hole": "0.00 0.00 0.00 0.00 0.00 0.01 0.02 0.07 0.14 0.29 0.52 0.85 1.13 1.15 1.04 0.97 0.87 0.84 0.77 0.78 0.87 0.83 0.79 0.72 0.60 0.50 0.44 0.42 0.40 0.39 0.36 0.32 0.27 0.24 0.24 0.24 0.25 0.28 0.31 0.31 0.30"}, "peaks_in_eV_(and_Mb)": {"r²SCAN, whole hole": "534.2 (1.17), 538.1 (0.88)", "r²SCAN, half a hole": "534.8 (1.13), 537.7 (1.07), 539.0 (1.04)", "LAK, whole hole": "534.2 (1.16), 538.1 (0.83)"}, "edge_eV": {"r²SCAN, whole hole": 532.4, "r²SCAN, half a hole": 532.31, "LAK, whole hole": 532.36}, "mean_energy_eV": {"r²SCAN, whole hole": 538.28, "r²SCAN, half a hole": 538.59, "LAK, whole hole": 538.25}}, {"O": "atom 109", "neighbours_(and_how_many_O_each_metal_has)": "Zn at 2.01 Å (5 O), In at 2.10 Å (6 O), In at 2.10 Å (5 O), In at 2.27 Å (6 O)", "initial-state_shift_in_r²SCAN_eV": -0.37, "cross-section_in_Mb_at_every_0.5_eV_from_528_eV": {"r²SCAN, whole hole": "0.00 0.00 0.00 0.00 0.01 0.04 0.13 0.28 0.50 0.72 0.73 0.63 0.57 0.57 0.58 0.56 0.57 0.71 0.90 0.93 0.77 0.62 0.57 0.60 0.69 0.73 0.69 0.62 0.52 0.44 0.45 0.50 0.49 0.40 0.34 0.32 0.34 0.34 0.33 0.34 0.37"}, "peaks_in_eV_(and_Mb)": {"r²SCAN, whole hole": "532.7 (0.75), 537.3 (0.95), 540.4 (0.74), 543.7 (0.51)", "r²SCAN, half a hole": "533.1 (0.75), 537.3 (1.00), 540.7 (0.95), 543.4 (0.61)", "LAK, whole hole": "532.7 (0.72), 537.3 (0.92), 540.4 (0.71), 543.6 (0.50)"}, "edge_eV": {"r²SCAN, whole hole": 531.41, "r²SCAN, half a hole": 531.25, "LAK, whole hole": 531.36}, "mean_energy_eV": {"r²SCAN, whole hole": 538.79, "r²SCAN, half a hole": 538.97, "LAK, whole hole": 538.77}}, {"O": "atom 91", "neighbours_(and_how_many_O_each_metal_has)": "Zn at 2.03 Å (5 O), Zn at 2.06 Å (5 O), In at 2.08 Å (5 O), In at 2.32 Å (5 O)", "initial-state_shift_in_r²SCAN_eV": -0.06, "cross-section_in_Mb_at_every_0.5_eV_from_528_eV": {"r²SCAN, whole hole": "0.00 0.00 0.00 0.00 0.01 0.04 0.13 0.30 0.57 0.80 0.91 0.95 0.91 0.72 0.56 0.55 0.59 0.62 0.67 0.71 0.67 0.63 0.64 0.68 0.61 0.51 0.47 0.44 0.39 0.41 0.44 0.41 0.41 0.45 0.43 0.41 0.41 0.41 0.39 0.37 0.34"}, "peaks_in_eV_(and_Mb)": {"r²SCAN, whole hole": "533.6 (0.95), 537.5 (0.71), 539.5 (0.68), 542.9 (0.44), 544.6 (0.45)", "r²SCAN, half a hole": "533.8 (0.99), 537.3 (0.79), 539.2 (0.88), 542.4 (0.54), 544.1 (0.53)", "LAK, whole hole": "533.5 (0.91), 537.5 (0.69), 539.5 (0.64), 544.5 (0.45)"}, "edge_eV": {"r²SCAN, whole hole": 531.38, "r²SCAN, half a hole": 531.18, "LAK, whole hole": 531.28}, "mean_energy_eV": {"r²SCAN, whole hole": 538.54, "r²SCAN, half a hole": 538.64, "LAK, whole hole": 538.52}}, {"O": "atom 138", "neighbours_(and_how_many_O_each_metal_has)": "Ga at 2.00 Å (6 O), In at 2.14 Å (6 O), In at 2.19 Å (6 O), In at 2.25 Å (5 O)", "initial-state_shift_in_r²SCAN_eV": 0.03, "cross-section_in_Mb_at_every_0.5_eV_from_528_eV": {"r²SCAN, whole hole": "0.00 0.00 0.00 0.00 0.00 0.02 0.06 0.15 0.31 0.55 0.87 0.99 0.89 0.78 0.74 0.69 0.64 0.55 0.54 0.62 0.68 0.68 0.65 0.70 0.77 0.83 0.82 0.69 0.60 0.61 0.54 0.41 0.33 0.28 0.28 0.29 0.29 0.29 0.31 0.33 0.32"}, "peaks_in_eV_(and_Mb)": {"r²SCAN, whole hole": "533.4 (0.99), 538.2 (0.69), 540.7 (0.84)", "r²SCAN, half a hole": "533.4 (1.01), 535.5 (0.87), 537.9 (0.77), 540.6 (1.07), 547.2 (0.39)", "LAK, whole hole": "533.4 (0.93), 538.2 (0.67), 540.8 (0.81)"}, "edge_eV": {"r²SCAN, whole hole": 531.85, "r²SCAN, half a hole": 531.71, "LAK, whole hole": 531.84}, "mean_energy_eV": {"r²SCAN, whole hole": 538.67, "r²SCAN, half a hole": 538.92, "LAK, whole hole": 538.69}}, {"O": "atom 107", "neighbours_(and_how_many_O_each_metal_has)": "Ga at 1.80 Å (4 O), In at 2.18 Å (6 O), In at 2.19 Å (6 O)", "initial-state_shift_in_r²SCAN_eV": 0.12, "cross-section_in_Mb_at_every_0.5_eV_from_528_eV": {"r²SCAN, whole hole": "0.00 0.00 0.00 0.00 0.00 0.02 0.06 0.16 0.35 0.58 0.81 1.02 1.14 1.17 1.00 0.80 0.63 0.53 0.58 0.70 0.70 0.62 0.60 0.56 0.51 0.48 0.44 0.36 0.30 0.28 0.29 0.31 0.33 0.29 0.25 0.27 0.31 0.34 0.33 0.33 0.34"}, "peaks_in_eV_(and_Mb)": {"r²SCAN, whole hole": "534.3 (1.18), 537.7 (0.72), 543.9 (0.33)", "r²SCAN, half a hole": "534.5 (1.39), 537.7 (0.92)", "LAK, whole hole": "534.4 (1.18), 537.7 (0.70), 544.0 (0.33)"}, "edge_eV": {"r²SCAN, whole hole": 531.78, "r²SCAN, half a hole": 531.79, "LAK, whole hole": 531.74}, "mean_energy_eV": {"r²SCAN, whole hole": 538.06, "r²SCAN, half a hole": 538.29, "LAK, whole hole": 538.0}}, {"O": "atom 127", "neighbours_(and_how_many_O_each_metal_has)": "Zn at 1.97 Å (4 O), Zn at 2.10 Å (5 O), In at 2.10 Å (6 O), In at 2.15 Å (5 O)", "initial-state_shift_in_r²SCAN_eV": -0.02, "cross-section_in_Mb_at_every_0.5_eV_from_528_eV": {"r²SCAN, whole hole": "0.00 0.00 0.00 0.00 0.00 0.02 0.07 0.19 0.38 0.59 0.75 0.84 0.96 0.96 0.79 0.64 0.62 0.66 0.68 0.69 0.65 0.56 0.51 0.53 0.56 0.59 0.70 0.77 0.69 0.57 0.49 0.45 0.42 0.38 0.35 0.32 0.32 0.32 0.30 0.29 0.31"}, "peaks_in_eV_(and_Mb)": {"r²SCAN, whole hole": "534.2 (0.98), 537.4 (0.69), 541.5 (0.77)", "r²SCAN, half a hole": "534.2 (0.99), 537.3 (0.84), 541.4 (0.92)", "LAK, whole hole": "534.2 (0.98), 537.4 (0.66), 541.5 (0.75)"}, "edge_eV": {"r²SCAN, whole hole": 531.68, "r²SCAN, half a hole": 531.51, "LAK, whole hole": 531.64}, "mean_energy_eV": {"r²SCAN, whole hole": 538.64, "r²SCAN, half a hole": 538.86, "LAK, whole hole": 538.62}}, {"O": "atom 81", "neighbours_(and_how_many_O_each_metal_has)": "Ga at 1.90 Å (4 O), Zn at 1.91 Å (4 O), In at 2.13 Å (6 O), Ga at 2.25 Å (5 O)", "initial-state_shift_in_r²SCAN_eV": -0.16, "cross-section_in_Mb_at_every_0.5_eV_from_528_eV": {"r²SCAN, whole hole": "0.00 0.00 0.00 0.00 0.00 0.01 0.03 0.07 0.14 0.23 0.39 0.62 0.86 0.96 0.90 0.76 0.68 0.81 1.09 1.21 1.10 0.97 0.85 0.77 0.66 0.52 0.43 0.43 0.42 0.39 0.36 0.31 0.27 0.25 0.26 0.30 0.32 0.32 0.31 0.29 0.33"}, "peaks_in_eV_(and_Mb)": {"r²SCAN, whole hole": "534.5 (0.96), 537.4 (1.21)", "r²SCAN, half a hole": "534.7 (0.86), 537.7 (1.39), 545.9 (0.37)", "LAK, whole hole": "534.5 (0.95), 537.4 (1.17)"}, "edge_eV": {"r²SCAN, whole hole": 532.57, "r²SCAN, half a hole": 532.51, "LAK, whole hole": 532.56}, "mean_energy_eV": {"r²SCAN, whole hole": 538.63, "r²SCAN, half a hole": 538.98, "LAK, whole hole": 538.62}}, {"O": "atom 86", "neighbours_(and_how_many_O_each_metal_has)": "Zn at 1.97 Å (5 O), In at 2.12 Å (5 O), In at 2.14 Å (5 O), Zn at 2.27 Å (5 O)", "initial-state_shift_in_r²SCAN_eV": -0.09, "cross-section_in_Mb_at_every_0.5_eV_from_528_eV": {"r²SCAN, whole hole": "0.00 0.00 0.00 0.00 0.02 0.07 0.16 0.32 0.56 0.79 0.88 0.80 0.66 0.62 0.61 0.62 0.66 0.62 0.55 0.56 0.63 0.70 0.78 0.81 0.76 0.70 0.66 0.57 0.50 0.45 0.41 0.38 0.37 0.36 0.33 0.32 0.30 0.29 0.29 0.29 0.29"}, "peaks_in_eV_(and_Mb)": {"r²SCAN, whole hole": "533.0 (0.88), 536.0 (0.67), 539.4 (0.81)", "r²SCAN, half a hole": "533.1 (0.90), 535.7 (0.71), 539.6 (0.95)", "LAK, whole hole": "532.8 (0.84), 536.0 (0.65), 539.4 (0.77)"}, "edge_eV": {"r²SCAN, whole hole": 531.31, "r²SCAN, half a hole": 531.06, "LAK, whole hole": 531.2}, "mean_energy_eV": {"r²SCAN, whole hole": 538.42, "r²SCAN, half a hole": 538.6, "LAK, whole hole": 538.38}}], "mean_spectrum_of_those_atoms": {"cross-section_in_Mb_at_every_0.5_eV_from_528_eV": {"r²SCAN, whole hole": "0.00 0.00 0.00 0.00 0.01 0.03 0.08 0.19 0.37 0.57 0.73 0.84 0.89 0.87 0.78 0.70 0.66 0.67 0.72 0.78 0.76 0.70 0.67 0.67 0.65 0.61 0.58 0.54 0.48 0.44 0.42 0.39 0.36 0.33 0.31 0.31 0.32 0.32 0.32 0.32 0.32", "r²SCAN, half a hole": "0.00 0.00 0.00 0.01 0.03 0.06 0.13 0.24 0.39 0.56 0.71 0.82 0.89 0.90 0.85 0.79 0.74 0.73 0.83 0.92 0.90 0.85 0.84 0.85 0.82 0.80 0.76 0.68 0.61 0.57 0.53 0.49 0.44 0.39 0.38 0.38 0.38 0.38 0.37 0.37 0.37", "LAK, whole hole": "0.00 0.00 0.00 0.00 0.01 0.04 0.10 0.21 0.38 0.57 0.71 0.82 0.87 0.85 0.76 0.68 0.64 0.64 0.70 0.75 0.73 0.67 0.64 0.64 0.62 0.58 0.56 0.53 0.47 0.43 0.41 0.38 0.36 0.33 0.30 0.30 0.31 0.31 0.31 0.31 0.32"}, "peaks_in_eV_(and_Mb)": {"r²SCAN, whole hole": "534.1 (0.89), 537.6 (0.78)", "r²SCAN, half a hole": "534.3 (0.91), 537.6 (0.92)", "LAK, whole hole": "534.1 (0.87), 537.6 (0.75)"}, "edge_eV": {"r²SCAN, whole hole": 531.69, "r²SCAN, half a hole": 531.53, "LAK, whole hole": 531.63}, "mean_energy_eV": {"r²SCAN, whole hole": 538.51, "r²SCAN, half a hole": 538.73, "LAK, whole hole": 538.48}}, "run_times": ["r²SCAN ground state, with core levels and field gradients, in VASP (168 atoms): 766 s on 16 vCPUs (AMD EPYC).", "r²SCAN single point with a core hole, and its absorption at that density, in VASP, 8 runs (168 atoms): 1,834 to 4,011 s each on 16 vCPUs (AMD EPYC, Intel Xeon).", "r²SCAN single point with half a core hole, and its absorption at that density, in VASP, 8 runs (168 atoms): 1,640 to 3,308 s each on 16 vCPUs (AMD EPYC, Intel Xeon).", "LAK single point with a core hole, and its absorption at that density, in VASP, 8 runs (168 atoms): 1,950 to 3,064 s each on 16 vCPUs (AMD EPYC, Intel Xeon).", "LAK ground state, with core levels and field gradients, in VASP (168 atoms): 1,006 s on 16 vCPUs (AMD EPYC)."]}